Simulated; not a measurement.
{"formula": "Sr5Ge2N6", "space_group": "C2/c", "property": "point defect", "of": {"defect": "N vacancy", "site": ["N", "8f", 0.2169, 0.0744, 0.4364]}, "method": {"name": "DD-RSH-CAM supercell at one k-point, with the atoms held where r²SCAN left them after a search in PBEsol, and corrected for its size", "program": "VASP 6.6.1, with our DFT code for the band gap and the permittivities, and pydefect 0.10.1 for the correction", "known_error": "Seven anion vacancies' levels were 0.2 eV from measured ones on average."}, "notes": ["The remaining notes are on the crystal's structure and ground state.", "The gap in r²SCAN is typically 20 to 30% too narrow, by our tests."], "caution": "Some of these results are doubtful; see the notes after them.", "structure": {"cell": {"a": 10.381, "b": 6.556, "c": 13.561, "beta": 100.17}, "sites": [["Sr", "4e", 0, 0.1215, 0.25], ["Sr", "8f", 0.0581, 0.2344, 0.9968], ["Sr", "8f", 0.1553, 0.4122, 0.7155], ["Ge", "8f", 0.223, 0.3746, 0.4239], ["N", "8f", 0.0564, 0.4613, 0.373], ["N", "8f", 0.1484, 0.0435, 0.6483], ["N", "8f", 0.2169, 0.0744, 0.4364]], "relaxed_in": "r²SCAN", "starting_structure": "a calculated one from the Materials Project"}, "values": {"host_band_gap_eV": 3.03, "stable_charges": [3, 2, 1, 0], "transition_levels": [{"charges": "+3/+2", "above_valence_band_eV": 1.01, "below_conduction_band_eV": 2.02}, {"charges": "+2/+1", "above_valence_band_eV": 1.24, "below_conduction_band_eV": 1.79}, {"charges": "+1/0", "above_valence_band_eV": 2.59, "below_conduction_band_eV": 0.44}]}, "ground_state": {"method": "r²SCAN", "program": "our DFT code", "energy_above_hull_meV_per_atom": 0, "magnetic_order": "none"}, "notes_on_the_results": {"notes": ["Charges from +3 to −1 were calculated, in a supercell of 78 atoms whose images lie 10.4 Å apart. There, at one mean-value k-point, away from Γ, VASP relaxed 13 defect structures with PBEsol, and then, with r²SCAN, the best at each charge that the defect held. A relaxation stops, often at its first step in the second functional, once it is predicted to gain under 4 meV more in the first or 8 meV in the second, and that gain is counted. One that runs out of steps may have up to 50 meV left. The size correction (after Kumagai and Oba) uses a static permittivity of 17 to 37 by axis. Of three sites it is on the one that is lowest at a charge of +3, by 0.31 and 0.76 eV in PBEsol. Its other charges were started only there, and on another site its levels may differ.", "VASP then ran DD-RSH-CAM on five of the defect's structures and on the perfect cell, with the atoms held. Those are the states that were stable in r²SCAN or might become so, and the hybrid hasn't tested any other charge. The valence-band top is the perfect cell's highest level, moved by r²SCAN's step from its k-point to the true top, and the gap of 3.0 eV is DD-RSH-CAM's by our DFT code. DD-RSH-CAM's share of exact exchange falls from 100% at short range to 19% at long range, which is the inverse of the crystal's electronic permittivity, and is half way between at 0.4 Å.", "As the Fermi level rises through the gap, the defect's charge goes from +3 to +2, then +1, then 0. (+3/+2) lies 1.01 eV above the valence-band top and 2.02 eV below the conduction-band bottom. (+2/+1) lies 1.24 eV above the valence-band top and 1.79 eV below the conduction-band bottom. (+1/0) lies 2.59 eV above the valence-band top and 0.44 eV below the conduction-band bottom. No negative state was found to be stable in the gap (though the crossing (0/−1) lies only 0.35 eV inside the conduction band).", "Counting from the valence-band top, the study from r²SCAN's energies, in HSE06's gap of 2.5 eV, has (+3/+2) at 0.53 eV; (+2/+1) at 0.77 eV; (+1/0) at 1.98 eV. That puts (+3/+2) 1.98 eV, (+2/+1) 1.74 eV and (+1/0) 0.53 eV below HSE06's conduction-band bottom.", "At a charge of +3, its 2 nearest Ge (at first 1.92 to 1.98 Å away) move about 0.25 Å outwards. At a charge of +2, with one unpaired electron and 80% of the atoms' spin on four N and one Ge, its 2 nearest Ge (at first 1.92 to 1.98 Å away) move about 0.1 Å outwards. At a charge of +1, its 2 nearest Ge (at first 1.92 to 1.98 Å away) move by under 0.05 Å on average. At a charge of 0, with one unpaired electron and 60% of the atoms' spin on one N and two Ge, its 2 nearest Ge (at first 1.92 to 1.98 Å away) move by up to 0.2 Å outwards and 0.4 Å inwards.", "At a charge of 0, DD-RSH-CAM leaves a force of 0.8 eV/Å, net of any in the perfect cell, on an atom, so that state might gain up to some tenths of an eV by relaxing.", "The charge +2 is stable by only 0.11 eV, which is within this method's error, so it may not be stable at all."]}, "run_times": {"this_property": ["Our DFT code, r²SCAN DFPT permittivity and Born charges with their ground state (26 atoms, 32 k-points, further k-points of its own for the field's response): 73 s on 16 vCPUs (AMD EPYC).", "Our DFT code, RPA@r²SCAN dielectric matrix at one q-point with its ground state (26 atoms, 3 k-points, 1,895 empty bands, 150 eV screening cutoff): 81 s on 16 vCPUs (AMD EPYC).", "Our DFT code, DD-RSH-CAM single point (26 atoms, 30 k-points): 3.9 min on 16 vCPUs (AMD EPYC).", "Our DFT code, DD-RSH-CAM's screened stand-in single point with band energies (26 atoms, 30 k-points, bands at 3 k-points): 6.5 min on 16 vCPUs (AMD EPYC).", "Our DFT code, r²SCAN single point (26 atoms, 24 k-points): 23 s on 4 vCPUs (AMD EPYC).", "Our DFT code, HSE06 single point with band energies (26 atoms, 30 k-points, bands at 3 k-points): 4.0 min on 16 vCPUs (AMD EPYC).", "Our DFT code, r²SCAN single point with band energies (26 atoms, 50 k-points, bands at 4 k-points): 26 s on 16 vCPUs (Intel Xeon).", "Our DFT code, r²SCAN DFPT Γ-point phonons, permittivity and Born charges with their ground state (26 atoms, 32 k-points, further k-points of its own for the field's response): 2.4 min on 16 vCPUs (AMD EPYC).", "Our DFT code, r²SCAN DFPT Γ-point phonons with their ground state (26 atoms, 147 k-points): 4.1 min on 16 vCPUs (AMD EPYC).", "pydefect, finite-size charge corrections, 18 runs: 2 to 5 s each on 4 vCPUs, summing to 50 s.", "Its runs, timed or not, include those on the perfect crystal, and the semilocal search for the defect's structures."]}}